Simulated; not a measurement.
{"formula": "FeTaO4", "space_group": "Cmm2", "property": "effective masses", "method": {"name": "r²SCAN+U without spin–orbit coupling or phonons, as the bare bands' conductivity masses, averaged over each edge's carriers at 300 K", "program": "The DFT code and BoltzTraP2 26.3.1"}, "notes": ["A carrier's mass is the harmonic mean over directions.", "The distance to the next band is the least at one k-point, among the states within 0.1 eV of the edge.", "A density-of-states mass is that of one band with both spins which would hold as many carriers.", "The moments are held in their order, which a real crystal may have lost at 300 K. Another order, even of nearly the same energy, can halve or double a heavy mass.", "These masses can depend strongly on the U, and with the same U two codes differed by a quarter in one of our tests. Real carriers in such a crystal may hop as small polarons, which are left out.", "Coordinates of k are in the reciprocal axes of the conventional cell.", "The remaining notes are on the crystal's structure and ground state.", "In our tests on oxides, the gap in r²SCAN with a U missed measured ones by 0.5 eV on average, and was about as often too wide as too narrow.", "r²SCAN+U can choose the wrong magnetic order, or give one to a crystal that really has none."], "caution": "Some of these results are doubtful; see the notes after them.", "values": {"electron_mass_mₑ": 3.0, "electron_masses_by_direction_mₑ": {"along c": 2.3, "along a": 3.6, "along b": 3.6}, "electron_density_of_states_mass_mₑ": 4.4, "effective_density_of_conduction_states_at_300_K_per_cm3": 2.3e+20, "conduction_bottom_at": "Γ", "distance_to_the_next_conduction_band_of_its_spin_eV": 0.02, "distance_to_the_conduction_bottom_of_the_other_spin_eV": 0.29, "hole_mass_mₑ": 1.5, "hole_masses_by_direction_mₑ": {"along a": 0.57, "along c": 7.0, "along b": 13}, "hole_density_of_states_mass_mₑ": 3.3, "effective_density_of_valence_states_at_300_K_per_cm3": 1.5e+20, "valence_top_at": "near k = (0, 0.49, 0.5)", "distance_to_the_next_valence_band_of_its_spin_eV": 0.07, "distance_to_the_valence_top_of_the_other_spin_eV": 0.05}, "structure": {"cell": {"a": 6.588, "b": 6.646, "c": 9.163}, "sites": [["Fe", "2a", 0, 0, 0], ["Fe", "2a", 0, 0, 0.3242], ["Fe", "2b", 0, 0.5, 0.4948], ["Ta", "2a", 0, 0, 0.6532], ["Ta", "2b", 0, 0.5, 0.1744], ["Ta", "2b", 0, 0.5, 0.8337], ["O", "4d", 0.1985, 0, 0.5007], ["O", "4d", 0.1984, 0, 0.8253], ["O", "4d", 0.2004, 0, 0.1602], ["O", "4e", 0, 0.3007, 0.6689], ["O", "4e", 0, 0.3021, 0.3271], ["O", "4e", 0, 0.3067, 0.9946]], "relaxed_in": "r²SCAN+U (U = 2.5 eV on Fe)", "starting_structure": "a calculated one from the Alexandria database"}, "ground_state": {"method": "r²SCAN+U", "program": "dft", "energy_above_hull_meV_per_atom": 17, "magnetic_order": "ferrimagnetic", "kind_of_order_is_decided_in_this_method": false}, "notes_on_the_results": {"notes": ["HSE06 puts the conduction bottom at zone-boundary point k = (0.5, 0.5, 0.5), so the electrons' masses may differ from these.", "The remaining notes are on the crystal's structure and ground state.", "The crystal lies 17 meV per atom above another structure of this formula, one from the Materials Project in space group P2/c.", "The magnetic order is undecided, since the lowest states are too close to rank with confidence.", "The gap depends on the order: in r²SCAN+U and on the same k-points, another state, with opposed spins and no net moment, has a gap that is 0.10 eV wider."], "on_the_method": {"known_error": "We have no test on magnets or on bands as narrow as its electrons', whose masses depend strongly on the functional and the U, and whose real carriers often hop as small polarons."}}, "run_times": {"this_property": ["r²SCAN+U single point with band energies, 6 runs (18 atoms, 196 k-points, spin-polarised): from 17 s (bands at 36 k-points) to 63 s (bands at 320 k-points) on 16 vCPUs (AMD EPYC), summing to 4.2 min.", "BoltzTraP2, band interpolation and Boltzmann transport (18 atoms, 17 bands, 593 irreducible k-points): 32 s on 4 vCPUs (Intel Xeon).", "Together these used 69 vCPU-minutes."]}}